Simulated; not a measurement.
{"formula": "Sn4Bi2Sb", "space_group": "R-3m", "property": "plasma frequency and Fermi velocity", "method": {"name": "r²SCAN+rVV10", "program": "The DFT code and BoltzTraP2 26.3.1", "known_error": "In our tests on 28 metals, its plasma frequencies missed the measured ones by 13% in the median and were mostly too high, most of all in the magnets Fe and FeSn, at 1.7 and 2.6 times the measured."}, "notes": ["BoltzTraP2 interpolated the bands from 1914 irreducible k-points. The sums over the Fermi surface are at 300 K, without spin–orbit coupling. The plasma frequency is Drude's, unscreened. All electrons are taken to have one mean free path λ, which isn't calculated. Correlations that make electrons heavier are left out."], "values": {"plasma_frequency_eV": 6.2, "rms_fermi_velocity_1e5_m_per_s": 11.2, "resistivity_times_mean_free_path_1e-16_ohm_m2": 15.4, "lowest_plasma_frequency_eV": 5.07, "highest_plasma_frequency_eV": 6.69, "resistivity_times_mean_free_path_along_best_axis_1e-16_ohm_m2": 13.5, "resistivity_times_mean_free_path_along_worst_axis_1e-16_ohm_m2": 21.2}, "structure": {"cell": {"a": 4.39, "c": 37.988}, "sites": [["Sn", "6c", 0, 0, 0.142], ["Sn", "6c", 0, 0, 0.2888], ["Bi", "6c", 0, 0, 0.4307], ["Sb", "3a", 0, 0, 0]], "relaxed_in": "r²SCAN+rVV10", "starting_structure": "a calculated one from the Open Quantum Materials Database"}, "ground_state": {"method": "r²SCAN+rVV10", "program": "dft", "energy_above_hull_meV_per_atom": 53, "magnetic_order": "none"}, "notes_on_the_results": {"notes": ["The plasma frequency is 6.69 eV in the ab plane and 5.07 along c, with a root mean square of 6.20. On their own k-mesh, these sums have 0.35 states per eV and atom at the Fermi level.", "The resistivity times λ is 13.5 × 10⁻¹⁶ Ω m² in the ab plane and 21.2 along c, with a harmonic mean of 15.4."]}, "run_times": {"this_property": ["r²SCAN+rVV10 single point with band energies (7 atoms, 338 k-points, bands at 49 k-points): 16 s on 4 vCPUs (AMD EPYC).", "r²SCAN+rVV10 single point with band energies, 8 runs (7 atoms, 338 k-points): from 9 s (bands at 111 k-points) to 50 s (bands at 1,914 k-points) on 16 vCPUs (AMD EPYC), summing to 2.9 min.", "BoltzTraP2, band interpolation and Boltzmann transport, 5 runs (7 atoms): from 12 s (8 bands, 49 irreducible k-points) to 31 s (9 bands, 1,914 irreducible k-points) on 4 vCPUs (Intel Xeon), summing to 89 s.", "Together these used 53 vCPU-minutes."]}}